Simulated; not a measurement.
{"series": "Gases through monolayer 1H-MoSe₂ with O in place of one Se of the upper face", "what_changes": "the gas", "about": "These values are gathered from the members' own records, and the series may have further members that aren't given here. A pair of members is compared in the methods that have both. The methods disagree on it if two put it in opposite orders, each by more than any stated margin, and it's otherwise too close to tell if one is within that margin. Signs are counted likewise. A percentage is null where the mean size is within the margin. Agreement between methods doesn't show that they're right.", "quantities": [{"quantity": "the highest saddle on the lowest way through that was found, over the free gas and the empty sheet (negative where it's no barrier to a molecule that comes from the gas), in eV", "methods_and_checks": ["Plane-wave PAW DFT in VASP 6.6.1, on a neutral, free-standing sheet. r²SCAN+rVV10 (in TaS₂ and NbS₂, rev-vdW-DF2) relaxed the minima and paths, which the learned potential PET-MAD-S 1.6 proposed, and the other functionals are single points at its structures. Energies are static, with no zero-point terms. This kind missed four of its five marks against measurements, in r²SCAN+rVV10, one of them only for want of two rates. The barriers out of bilayer silica's cage for Ar, Kr and Xe are 1% under, 11% over and 22% over those that we infer from release temperatures on Ru (Zhong et al., Adv. Funct. Mater. 29, 1806583), so their rise from Ar to Xe is 57% too steep. Ten wells on graphene are 19% deeper in all than values scaled from graphite's, and neon's twice as deep. Three wells' heights are within 4%. Of twelve measured limits on rates through perfect sheets, ten are met, and for two we have no rate. We found no measured barrier for a known vacancy, boundary or hole, so those are unchecked. The search can miss a lower path or minimum. Eight random cases were searched again, harder and from another seed: seven gave the same within 2 meV, and one a top 16% higher. In cells 1.8 times as large, three cases on graphene and h-BN had tops and wells within 7%. The other functionals are at the main one's lattice constant, so part of their spread is strain. In graphene and h-BN, RPBE gains about 0.8 eV for each Å by which the sheet's bonds lengthen in all, which can be most of a low barrier, and rev-vdW-DF2 a third of that. On the chalcogenides that turns the relaxations' noise into up to 0.01 eV, or all of helium's well. "], "members": [{"member": "H₂", "note": "There is no barrier to give, as the learned potential found no way on which the gas came through whole and left the sheet's atoms in their places. DFT didn't test that."}, {"member": "He", "r²SCAN+rVV10": 4.76, "HSE06+D3(BJ)": 4.73, "rev-vdW-DF2": 4.75, "RPBE+D3(0)": 4.91}, {"member": "Ne", "note": "There is no barrier to give, as the learned potential found no way on which the gas came through whole and left the sheet's atoms in their places. DFT didn't test that."}, {"member": "Ar", "note": "In r²SCAN+rVV10 the cell's moment at the top isn't that of the empty sheet and the free gas, so the top and any rate assume that the spin changes freely on the way.", "r²SCAN+rVV10": 8.5, "HSE06+D3(BJ)": 8.04, "rev-vdW-DF2": 8.34, "RPBE+D3(0)": 8.85}], "agreement": {"margin": 0.05, "all methods": {"on_each_member's_sign": {"agree": 2, "disagree": 0}, "on_each_pair's_order": {"agree": 1, "disagree": 0}}, "HSE06+D3(BJ) against r²SCAN+rVV10": {"on_each_member's_sign": {"agree": 2, "disagree": 0}, "on_each_pair's_order": {"agree": 1, "disagree": 0}, "mean_difference": -0.245, "mean_absolute_difference_as_percent_of_the_mean_size": 3.7, "mean_absolute_difference_in_changes_between_members_as_percent_of_their_mean_size": 11.5}, "rev-vdW-DF2 against r²SCAN+rVV10": {"on_each_member's_sign": {"agree": 2, "disagree": 0}, "on_each_pair's_order": {"agree": 1, "disagree": 0}, "mean_difference": -0.085, "mean_absolute_difference_as_percent_of_the_mean_size": 1.3, "mean_absolute_difference_in_changes_between_members_as_percent_of_their_mean_size": 4.0}, "RPBE+D3(0) against r²SCAN+rVV10": {"on_each_member's_sign": {"agree": 2, "disagree": 0}, "on_each_pair's_order": {"agree": 1, "disagree": 0}, "mean_difference": 0.25, "mean_absolute_difference_as_percent_of_the_mean_size": 3.8, "mean_absolute_difference_in_changes_between_members_as_percent_of_their_mean_size": 5.3}}}, {"quantity": "the lowest unbonded minimum that was found at the opening before any hump of the way through, from above, over the free gas and the empty sheet (negative where it binds), in eV", "methods_and_checks": ["Plane-wave PAW DFT in VASP 6.6.1, on a neutral, free-standing sheet. r²SCAN+rVV10 (in TaS₂ and NbS₂, rev-vdW-DF2) relaxed the minima and paths, which the learned potential PET-MAD-S 1.6 proposed, and the other functionals are single points at its structures. Energies are static, with no zero-point terms. This kind missed four of its five marks against measurements, in r²SCAN+rVV10, one of them only for want of two rates. The barriers out of bilayer silica's cage for Ar, Kr and Xe are 1% under, 11% over and 22% over those that we infer from release temperatures on Ru (Zhong et al., Adv. Funct. Mater. 29, 1806583), so their rise from Ar to Xe is 57% too steep. Ten wells on graphene are 19% deeper in all than values scaled from graphite's, and neon's twice as deep. Three wells' heights are within 4%. Of twelve measured limits on rates through perfect sheets, ten are met, and for two we have no rate. We found no measured barrier for a known vacancy, boundary or hole, so those are unchecked. The search can miss a lower path or minimum. Eight random cases were searched again, harder and from another seed: seven gave the same within 2 meV, and one a top 16% higher. In cells 1.8 times as large, three cases on graphene and h-BN had tops and wells within 7%. The other functionals are at the main one's lattice constant, so part of their spread is strain. In graphene and h-BN, RPBE gains about 0.8 eV for each Å by which the sheet's bonds lengthen in all, which can be most of a low barrier, and rev-vdW-DF2 a third of that. On the chalcogenides that turns the relaxations' noise into up to 0.01 eV, or all of helium's well. "], "members": [{"member": "H₂", "r²SCAN+rVV10": -0.087, "HSE06+D3(BJ)": -0.125, "rev-vdW-DF2": -0.099, "RPBE+D3(0)": -0.112}, {"member": "He", "r²SCAN+rVV10": -0.022, "HSE06+D3(BJ)": -0.034, "rev-vdW-DF2": -0.032, "RPBE+D3(0)": -0.037}, {"member": "Ne", "r²SCAN+rVV10": -0.085, "HSE06+D3(BJ)": -0.061, "rev-vdW-DF2": -0.063, "RPBE+D3(0)": -0.058}, {"member": "Ar", "r²SCAN+rVV10": -0.16, "HSE06+D3(BJ)": -0.197, "rev-vdW-DF2": -0.155, "RPBE+D3(0)": -0.15}], "agreement": {"margin": 0.02, "all methods": {"on_each_member's_sign": {"agree": 4, "disagree": 0}, "on_each_pair's_order": {"agree": 5, "disagree": 0, "too_close_to_tell": 1}}, "HSE06+D3(BJ) against r²SCAN+rVV10": {"on_each_member's_sign": {"agree": 4, "disagree": 0}, "on_each_pair's_order": {"agree": 5, "disagree": 0, "too_close_to_tell": 1}, "mean_difference": -0.0158, "mean_absolute_difference_as_percent_of_the_mean_size": 31.4, "mean_absolute_difference_in_changes_between_members_as_percent_of_their_mean_size": 50.7}, "rev-vdW-DF2 against r²SCAN+rVV10": {"on_each_member's_sign": {"agree": 4, "disagree": 0}, "on_each_pair's_order": {"agree": 5, "disagree": 0, "too_close_to_tell": 1}, "mean_difference": 0.00125, "mean_absolute_difference_as_percent_of_the_mean_size": 13.8, "mean_absolute_difference_in_changes_between_members_as_percent_of_their_mean_size": 28.1}, "RPBE+D3(0) against r²SCAN+rVV10": {"on_each_member's_sign": {"agree": 4, "disagree": 0}, "on_each_pair's_order": {"agree": 5, "disagree": 0, "too_close_to_tell": 1}, "mean_difference": -0.00075, "mean_absolute_difference_as_percent_of_the_mean_size": 21.8, "mean_absolute_difference_in_changes_between_members_as_percent_of_their_mean_size": 43.5}}}]}